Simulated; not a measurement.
{"formula": "Lu2SiO5", "space_group": "P2_1/c", "property": "point defect", "of": {"defect": "interstitial O"}, "method": {"name": "HSE06 supercell at one k-point, with the atoms held where r²SCAN left them after a search in PBEsol, and corrected for its size", "program": "VASP 6.6.1, with our DFT code for the band gap and the permittivities, and pydefect 0.10.1 for the correction"}, "notes": ["Charges from 0 to −2 were calculated, in a supercell of 128 atoms whose images lie 12.1 Å apart. There, at one mean-value k-point, away from Γ, VASP relaxed nine defect structures with PBEsol, and then, with r²SCAN, the best at each charge that the defect held. A relaxation stops, often at its first step in the second functional, once it is predicted to gain under 4 meV more in the first or 8 meV in the second, and that gain is counted. One that runs out of steps may have up to 50 meV left. The size correction (after Kumagai and Oba) uses a static permittivity of 10.6 to 12.7 by axis.", "Only its likeliest places were calculated, so a lower one may have been missed. Only the nearest neighbours are listed, so longer bonds may be left out.", "The remaining notes are on the crystal's structure and ground state.", "A real form can lie above another if it is made at high pressure or temperature. DFT can also misrank two forms, as r²SCAN puts rutile above anatase, and hcp Co above bcc.", "The gap in r²SCAN is typically 20 to 30% too narrow, by our tests."], "caution": "Some of these results are doubtful; see the notes after them.", "values": {"host_band_gap_eV": 6.35, "stable_charges": [0, -2], "further_charges_may_be_stable": true, "transition_levels": [{"charges": "0/-2", "above_valence_band_eV": 2.53, "below_conduction_band_eV": 3.82}]}, "structure": {"cell": {"a": 9.044, "b": 6.636, "c": 6.609, "beta": 101.55}, "sites": [["Lu", "4e", 0.0328, 0.1187, 0.2296], ["Lu", "4e", 0.3557, 0.141, 0.0082], ["Si", "4e", 0.2978, 0.5966, 0.0002], ["O", "4e", 0.1081, 0.1216, 0.925], ["O", "4e", 0.1152, 0.6455, 0.9769], ["O", "4e", 0.2884, 0.0599, 0.3023], ["O", "4e", 0.3565, 0.0632, 0.6842], ["O", "4e", 0.3993, 0.704, 0.5031]], "relaxed_in": "r²SCAN", "starting_structure": "a measured one from the Crystallography Open Database"}, "ground_state": {"method": "r²SCAN", "program": "our DFT code", "energy_above_hull_meV_per_atom": 19, "magnetic_order": "none"}, "notes_on_the_results": {"notes": ["VASP then ran HSE06 on three of the defect's structures and on the perfect cell, with the atoms held. Those are the states that were stable in r²SCAN or might become so, and the hybrid hasn't tested any other charge. The valence-band top is the perfect cell's highest level, moved by r²SCAN's step from its k-point to the true top, and the gap of 6.3 eV is HSE06's by our DFT code.", "As the Fermi level rises through the gap, the defect's charge goes from 0 to −2. (0/−2) lies 2.53 eV above the valence-band top and 3.82 eV below the conduction-band bottom. It takes more than one electron at once (negative U), and there the charge −1 lies 0.31 eV higher. No positive state was found to be stable in the gap.", "Counting from the valence-band top, the study from r²SCAN's energies, in the same gap, has (0/−2) at 2.47 eV.", "At a charge of −2, it has 2 Si at 1.78 to 1.82 Å and 1 Lu at 2.21 Å. At a charge of 0, it has 1 O at 1.52 Å.", "At a charge of 0, HSE06 leaves a force of 1.4 eV/Å, net of any in the perfect cell, on an atom, so that state might gain up to some tenths of an eV by relaxing.", "No run was made at a positive charge, since the search stops where PBEsol shows no level of the defect's own for more holes, so such a state isn't ruled out.", "HSE06 often makes so wide a gap too narrow, by a few tenths of an eV or, in the widest, by over 2 eV, so levels may lie further from one edge or both than is given, and one just inside the true gap may be missed.", "The remaining notes are on the crystal's structure and ground state.", "The crystal lies 19 meV per atom above another structure of this formula, a measured one (COD 2300211) in space group C2/c."], "on_the_method": {"known_error": "This sort of defect wasn't checked systematically, but donors' levels deeper than 0.1 eV were 0.3 eV from measured ones on average, and anion vacancies' 0.5 eV."}}, "run_times": {"this_property": ["Our DFT code, r²SCAN single point (32 atoms, 24 k-points): 24 s on 4 vCPUs (AMD EPYC).", "Our DFT code, HSE06 single point with band energies (32 atoms, 18 k-points, bands at 2 k-points): 2.9 min on 16 vCPUs (AMD EPYC).", "Our DFT code, r²SCAN single point with band energies (32 atoms, 54 k-points, bands at 4 k-points): 13 s on 16 vCPUs (AMD EPYC).", "Our DFT code, r²SCAN DFPT Γ-point phonons, permittivity and Born charges with their ground state (32 atoms, 24 k-points, further k-points of its own for the field's response): 2.2 min on 16 vCPUs (AMD EPYC).", "pydefect, finite-size charge corrections, 8 runs: 2 to 5 s each on 4 vCPUs, summing to 20 s.", "Its runs, timed or not, include those on the perfect crystal, and the semilocal search for the defect's structures."]}}